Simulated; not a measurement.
{"formula": "Ti6ZnIn", "space_group": "Pm-3", "property": "a calculation that gave no result", "of": {"calculation": "magnetocrystalline anisotropy", "settings": {"functional": "r2SCAN", "self-consistent": false}}, "method": {"name": "magnetocrystalline anisotropy, for the crystal as relaxed in r²SCAN", "program": "dft"}, "caution": "The crystal's structure or ground state is in some doubt; see the notes after the results.", "structure": {"cell": {"a": 5.148}, "sites": [["Ti", "6f", 0.2447, 0, 0.5], ["Zn", "1a", 0, 0, 0], ["In", "1b", 0.5, 0.5, 0.5]], "relaxed_in": "r²SCAN", "starting_structure": "a calculated one from the Open Quantum Materials Database"}, "ground_state": {"method": "r²SCAN", "program": "dft", "energy_above_hull_meV_per_atom": 28, "magnetic_order": "antiferromagnetic"}, "notes_on_the_results": {"notes": ["The anisotropy is not settled, since the spins' response to spin–orbit coupling could not be solved.", "The remaining notes are on the crystal's structure and ground state.", "Only some starts reach its moments, and DFT often gives such a metal moments that the real one lacks, so this one's may not be real.", "In its magnetic order, a distortion strains the crystal by up to 0.2%, which is averaged out in the structure that is given."]}, "run_times": {"this_calculation": ["r²SCAN single point with force-theorem magnetic anisotropy, stopped by an error (16 atoms, 200 k-points, spin-polarised): 66 s on 16 vCPUs (AMD EPYC)."]}}